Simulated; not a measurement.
{"formula": "Rb3KBi2O5", "space_group": "Cm", "property": "refractive index and optical absorption", "method": {"name": "r²SCAN by independent particles, moved to HSE06's gap, without excitons, local fields, phonons or spin–orbit coupling", "program": "dft", "known_error": "In our tests on 54 crystals with direct gaps over 1.2 eV, it missed the refractive index measured below the gap by 3% on average, while Abbe numbers were about a quarter too high, and absorption near the edge was often only half the measured."}, "notes": ["If p, d or f levels of Bi form a band edge, spin–orbit coupling mixes them, which can brighten a weak or forbidden transition, though not one that parity forbids.", "Coordinates of k are in the reciprocal axes of the conventional cell.", "The remaining notes are on the crystal's structure and ground state.", "With spin–orbit coupling a gap in r²SCAN is usually too narrow, so it needn't be nearer the real one than the gap without."], "caution": "Some of these results are doubtful; see the notes after them.", "structure": {"cell": {"a": 9.91, "b": 6.732, "c": 7.926, "beta": 99.33}, "sites": [["Rb", "2a", 0, 0, 0], ["Rb", "2a", 0.0212, 0, 0.5229], ["Rb", "2a", 0.3348, 0, 0.3652], ["K", "2a", 0.6654, 0, 0.6385], ["Bi", "2a", 0.3627, 0, 0.8491], ["Bi", "2a", 0.6732, 0, 0.1926], ["O", "2a", 0.5772, 0, 0.934], ["O", "4b", 0.0713, 0.272, 0.2808], ["O", "4b", 0.3663, 0.228, 0.6836]], "relaxed_in": "r²SCAN", "starting_structure": "a calculated one from the Open Quantum Materials Database"}, "values": {"refractive_index_at_long_wavelengths": 1.82, "electronic_permittivity": 3.32, "refractive_index_at_589_nm": 1.88, "refractive_index_at_589_nm_by_polarisation": {"at 3° from a": 1.83, "nearly perpendicular to the ab plane": 1.88, "along b": 1.92}, "birefringence_at_long_wavelengths": 0.078, "birefringence_at_589_nm": 0.091, "abbe_number": 20, "onset_of_direct_absorption_at_1_per_μm_eV": 4.17, "onset_above_band_gap_eV": 0.12, "onset_of_direct_absorption_at_10_per_μm_eV": 4.3, "direct_absorption_at_589_nm_per_μm": 0, "efficiency_of_an_ideal_solar_cell_0.5_μm_thick_by_direct_absorption_percent": 0.0}, "ground_state": {"method": "r²SCAN", "program": "dft", "energy_above_hull_meV_per_atom": 34, "magnetic_order": "none"}, "notes_on_the_results": {"notes": ["Every transition is moved up by 0.73 eV, which makes the least direct gap 4.16 eV, as in HSE06. The band gap in HSE06 is 4.05 eV, and without phonons nothing is absorbed between the two.", "The transition across r²SCAN's least direct gap, at the zone-boundary point k = (0.5, 0.5, −0.5), is weak: its Kane energy 2|p|²/m is 0.23 eV, as a mean over polarisations. No transition at that point up to 3.0 eV higher has a mean Kane energy of 1 eV.", "The polarisations' onsets lie close together: their spread, from where one reaches 1 per μm to where all do, is 0.06 eV.", "Up to 11 eV, the mean ε₂, smoothed by 0.1 eV, has peaks of 3.4 at 4.9 eV, 3.3 at 5.2 eV, 4.0 at 6.6 eV and 3.7 at 7.9 eV.", "Spin–orbit coupling, which is left out, narrows the least direct gap by 0.11 eV, and may move the onsets by as much.", "The onsets share the error of HSE06's gap. In our tests on crystals other than halides to which it gave 4 to 6 eV, HSE06 missed 14 measured band gaps by 0.4 eV on average, nearly always too narrow, and 28 edges of absorption by as much, either way.", "The remaining notes are on the crystal's structure and ground state.", "Without spin–orbit coupling, a wide gap in r²SCAN of an oxide of Bi is typically within about 10% of the measured edge of absorption."]}, "run_times": {"this_property": ["HSE06 single point with band energies (11 atoms, 30 k-points, bands at 4 k-points): 23 s on 16 vCPUs (Intel Xeon).", "r²SCAN single point with independent-particle optics (11 atoms, 72 k-points, 36-point k-mesh for the optics, 97 bands, k·p interpolation between the k-points): 42 s on 4 vCPUs (Intel Xeon).", "r²SCAN single point with independent-particle optics (11 atoms, 72 k-points, 1 k-point for the optics, 22 empty bands): 34 s on 4 vCPUs (Intel Xeon).", "Together these used 11 vCPU-minutes."]}}